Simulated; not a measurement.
{"formula": "Cs3AcBi2Te6", "space_group": "C2/m", "property": "relaxed structure and formation energy", "method": {"name": "r²SCAN+rVV10", "program": "dft", "known_error": "On compounds with a large volume per atom in our tests, it missed measured formation enthalpies by 0.06 eV per atom and volumes by 1.7% on average."}, "notes": ["A learned potential took the relaxation's first steps, and DFT finished it. No distortion of lower symmetry was looked for, except any that an order of spins or orbitals brings, so the crystal may be unstable against one.", "The values with spin–orbit coupling rest on a further run, with no atom moved. All the others leave it out. In our tests on four compounds of Pb, formation energies lay 0.12 eV per atom below measured enthalpies on average without the coupling, and 0.03 below with it.", "The hull is built from a list of measured and predicted phases of these elements, in the same method. Most of those were relaxed by a learned potential and then loosely by DFT, which in a few left the potential's cell as it was.", "Without spin–orbit coupling, which lowers free atoms of Tl, Pb, Bi and Po, the cohesive energy is too high.", "A label such as Cs1 counts that element's sites, in the structure's order.", "The formation energy is relative to bcc Cs, rhombohedral Bi, fcc Ac and trigonal Te.", "Our list of phases has no other structure of this formula, so none was compared.", "Actinium has no stable isotope, so this crystal is radioactive.", "Without spin–orbit coupling, the gap in r²SCAN+rVV10 of a compound of Pb, Bi or Po can be far wider than the real one, as it is in PbTe and Bi₂Te₃.", "With spin–orbit coupling a gap in r²SCAN+rVV10 is usually too narrow, so it needn't be nearer the real one than the gap without."], "values": {"formation_energy_eV_per_atom": -1.077, "energy_above_hull_meV_per_atom": 10, "cohesive_energy_eV_per_atom": 3.27, "band_gap_eV": 2.18, "gap_is_direct": false, "least_direct_gap_eV": 2.28, "density_g_per_cm3": 5.93, "volume_Å3_per_atom": 42.19, "magnetic_order": "none", "formation_energy_with_spin_orbit_eV_per_atom": -1.032, "band_gap_with_spin_orbit_eV": 1.41, "least_direct_gap_with_spin_orbit_eV": 1.51, "dimensions_of_bonding": 3, "is_polar": false, "nearest_neighbours_Å": {"Bi–Te": 3.17, "Ac–Te": 3.32, "Cs–Te": 3.74}, "neighbours": {"Cs1": "6 Te (2 at 3.74 and 4 at 3.85 Å) [CsTe₆ octahedron, angles 74 to 106°]", "Cs2": "6 Te (2 at 3.76, 2 at 3.82 and 2 at 3.86 Å) [CsTe₆ octahedron, angles 74 to 107°]", "Bi": "6 Te (2 at 3.17 and 4 at 3.18 Å) [BiTe₆ octahedron, angles 85 to 92°]", "Ac": "6 Te (2 at 3.32 and 4 at 3.33 Å) [AcTe₆ octahedron, angles 85 to 95°]", "Te1": "2 Bi at 3.17 Å, 1 Ac at 3.32 Å and 3 Cs (1 at 3.74 and 2 at 3.82 Å)", "Te2": "2 Bi at 3.18 Å, 1 Ac at 3.33 Å and 3 Cs (1 at 3.76, 1 at 3.85 and 1 at 3.86 Å)"}, "lowest_mixture_of_other_formulas": [{"formula": "CsBiTe2", "space_group": "R-3m", "share_of_atoms": 0.667, "formation_energy_eV_per_atom": -0.742, "structure_is_by_analogy": true}, {"formula": "CsAcTe2", "space_group": "R-3m", "share_of_atoms": 0.333, "formation_energy_eV_per_atom": -1.78, "structure_is_by_analogy": true}], "energy_above_that_mixture_meV_per_atom": 10}, "structure": {"cell": {"a": 8.106, "b": 14.039, "c": 9.3, "beta": 106.94}, "sites": [["Cs", "2a", 0, 0, 0], ["Cs", "4g", 0, 0.3384, 0], ["Bi", "4h", 0, 0.1671, 0.5], ["Ac", "2d", 0, 0.5, 0.5], ["Te", "4i", 0.217, 0, 0.6965], ["Te", "8j", 0.2409, 0.3258, 0.6991]], "relaxed_in": "r²SCAN+rVV10", "before_relaxation": {"source": "a calculated one from the Alexandria database", "space_group": "C2/m", "cell": {"a": 8.217, "b": 14.231, "c": 9.386, "beta": 107.02}, "sites": [["Cs", "2a", 0, 0, 0], ["Cs", "4g", 0, 0.3362, 0], ["Bi", "4h", 0, 0.1669, 0.5], ["Ac", "2d", 0, 0.5, 0.5], ["Te", "4i", 0.2178, 0, 0.695], ["Te", "8j", 0.2393, 0.3264, 0.6961]]}}, "notes_on_the_results": {"notes": ["Through its 6 Te, Bi shares edges with 3 Bi and 3 Ac. Through its 6 Te, Ac shares edges with 6 Bi. That count leaves out Cs.", "No moments survive from a start with parallel spins.", "The band gap is indirect, from a point near k = (0, 0.4, 0) to the zone-boundary point k = (0, 0, 0.5). The least direct gap lies at the zone-boundary point k = (0, 0, 0.5). Here k is in the reciprocal axes of the conventional cell."]}, "run_times": {"relaxation_and_ground_state": ["The learned potential PET-MAD, first guess at the structure, which DFT may not use (12 atoms): 16 s on 4 vCPUs (AMD EPYC).", "r²SCAN+rVV10 single point, 2 runs (12 atoms): 59 s (16 k-points) and 2.8 min (3×3×3 k-mesh, spin-polarised) on 4 vCPUs (Intel Xeon).", "r²SCAN+rVV10 relaxation, 2 runs (12 atoms): 64 s (96 k-points, 2 steps) and 2.0 min (3×3×3 k-mesh, 8 steps) on 16 vCPUs (Intel Xeon).", "r²SCAN+rVV10 single point with band energies, 2 runs (12 atoms, 3×3×3 k-mesh): 31 s (bands at 48 k-points) and 44 s (bands at 60 k-points) on 16 vCPUs (Intel Xeon).", "r²SCAN+rVV10+SOC single point with band energies, 2 runs (12 atoms, 16 k-points): 2.4 min (bands at 10 k-points) and 30 min (with a search for the band edges over many further k-points) on 16 vCPUs (Intel Xeon).", "Together these used 10 vCPU-hours."]}}